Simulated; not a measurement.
{"formula": "BaMgF4", "space_group": "Cmc2_1", "property": "the electronic and static permittivities, Born charges and optical vibrations at Γ", "method": {"name": "the dielectric response, starting from the crystal as relaxed in B3LYP", "program": "our DFT code", "run_in": "B3LYP", "as_run": ["Our DFT code calculated the response to a field and the vibrations at Γ by perturbation theory in B3LYP, for the relaxed crystal. The force constants come from a coarser k-mesh than usual, and are corrected by the change that r²SCAN shows between the two."], "by_quantity": ["birefringence: B3LYP, of the electrons alone, at long wavelengths; in size", "refractive index: B3LYP, of the electrons alone, at long wavelengths"], "in_general": "Perturbation theory gives the electronic permittivity and, except in most magnets, the Born charges. Where it can't take the ground state's functional, another stands in. Harmonic vibrations give the ions' part. Against measurements, r²SCAN's electronic permittivity was typically 5% off (HSE06's 2%), at worst 31% high or 66% low, and the top frequency 3%. Across 120 crystals, r²SCAN's static permittivity was typically 4% off below 20, and 21% above. Our DFT code gives the electrons' response and force constants. A repeat uses VASP. Our own scripts take slopes where runs give only forces or Berry phases, impose symmetry and sum rules, find the modes, and apply Gonze and Lee's formulas."}, "notes": ["Our DFT code calculated the response to a field and the vibrations at Γ by perturbation theory in B3LYP, for the relaxed crystal. The force constants come from a coarser k-mesh than usual, and are corrected by the change that r²SCAN shows between the two."], "values": {"electronic_permittivity": 2.13, "static_permittivity": 12.1, "refractive_index": 1.46, "birefringence": 0.029, "lowest_optical_vibration_at_Γ_in_cm⁻¹": 47, "highest_vibration_at_Γ_without_the_longitudinal_shift_in_cm⁻¹": 483, "highest_vibration_at_Γ_with_the_longitudinal_shift_in_cm⁻¹": 539}, "structure": {"cell": {"a": 4.139, "b": 14.845, "c": 5.902}, "sites": [["Ba", "4a", 0, 0.1509, 0], ["Mg", "4a", 0, 0.4167, 0.0413], ["F", "4a", 0, 0.0788, 0.5555], ["F", "4a", 0, 0.3052, 0.2297], ["F", "4a", 0, 0.339, 0.7742], ["F", "4a", 0, 0.4734, 0.3564]], "relaxed_in": "B3LYP", "starting_structure": "a measured one from the Crystallography Open Database"}, "notes_on_the_results": {"notes": ["Electronic permittivity ε∞, with the ions held: 2.17 along a, 2.08 along b and 2.14 along c, with a mean of 2.13. Well below the gap and above the vibrations, the mean gives a refractive index of 1.460, and the birefringence is 0.029.", "Born charges in e, as means over directions: Ba +2.57 (principal values +2.27, +2.67 and +2.78), Mg +2.04, F1 −1.12 (principal values −1.30, −1.17 and −0.90), F2 −1.19 (principal values −1.38, −1.19 and −1.01), F3 −1.18 (principal values −1.29, −1.28 and −0.97), F4 −1.11. For a shift and a field along c they are +2.59, +2.10, −1.13, −1.18, −1.29 and −1.09.", "Static permittivity, with the ions free and the cell held: 8.34 along a, 19.7 along b and 8.32 along c, with a mean of 12.1. Of the 10.0 that the ions add to the mean, 4.65 comes from the vibration at 47 cm⁻¹ (kinetic energy 54% Ba and 41% F), 0.96 from that at 261 cm⁻¹ (54% Mg and 45% F) and 0.88 from that at 152 cm⁻¹ (63% F and 28% Ba). The polar vibrations' mean frequency, weighted by what each adds and taken over inverse squares, is 65 cm⁻¹.", "Optical vibrations at Γ, without the longitudinal shift, run from 47 to 483 cm⁻¹, and number 33. The lowest one's kinetic energy is 54% Ba and 41% F, and the highest one's 67% F and 33% Mg. With the field that a long polar wave brings, the highest frequency in any direction is 539 cm⁻¹, and that vibration's kinetic energy is 52% Mg and 48% F."]}, "run_times": {"this_calculation": ["Our DFT code, B3LYP DFPT Γ-point phonons with their ground state (12 atoms, 36 k-points): 14 min on 16 vCPUs (Intel Xeon).", "Our DFT code, r²SCAN DFPT Γ-point phonons with their ground state, 2 runs (12 atoms): 63 s (48 k-points) and 2.1 min (36 k-points) on 16 vCPUs.", "Our DFT code, B3LYP single point (12 atoms, 20 k-points): 15 s on 16 vCPUs (AMD EPYC).", "Our DFT code, B3LYP DFPT permittivity and Born charges with their ground state (12 atoms, 20 k-points): 83 s on 16 vCPUs (AMD EPYC).", "Together these used 4.9 vCPU-hours."]}}